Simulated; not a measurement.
{"formula": "Ba3HfNb4O15", "space_group": "P4bm", "property": "electric field gradients and quadrupole couplings", "method": {"name": "r²SCAN", "program": "dft", "known_error": "In our tests on 74 crystals, 83 quadrupole couplings of various elements lay typically 10% from the measured ones, and within 25% four times in five, though small ones can be far off."}, "notes": ["The gradients are for atoms at rest. Vzz is the tensor's principal value of largest size. A coupling is the size of eQVzz/h, for the isotope's tabulated quadrupole moment Q (Stone, IAEA, INDC(NDS)-0833, 2021). A site's number counts its element's sites in the structure's order.", "Spin–orbit coupling is left out, which can move the gradients at and beside Hf. In our tests it moved some heavy elements' by next to nothing, and Bi's in Bi₂Se₃ by over half.", "The remaining notes are on the crystal's structure and ground state.", "The gap in r²SCAN is typically 20 to 30% too narrow, by our tests."], "caution": "Some of these results are doubtful; see the notes after them.", "values": {"sites": {"Ba1": {"Vzz_1e21_V_per_m2": -0.99, "asymmetry": 0.0, "isotope": "137Ba", "quadrupole_coupling_size_MHz": 5.62, "highest_NQR_line_MHz": 2.81}, "Ba2": {"Vzz_1e21_V_per_m2": 9.58, "asymmetry": 0.36, "isotope": "137Ba", "quadrupole_coupling_size_MHz": 54.7, "highest_NQR_line_MHz": 27.9}, "Hf": {"Vzz_1e21_V_per_m2": -26.0, "asymmetry": 0.66, "isotope": "177Hf", "quadrupole_coupling_size_MHz": 2121, "highest_NQR_line_MHz": 433}, "Nb": {"Vzz_1e21_V_per_m2": -8.49, "asymmetry": 0.06, "Vzz_axis": "towards a neighbouring O", "isotope": "93Nb", "quadrupole_coupling_size_MHz": 65.7, "highest_NQR_line_MHz": 10.9}, "O1": {"Vzz_1e21_V_per_m2": 2.26, "asymmetry": 0.32, "isotope": "17O", "quadrupole_coupling_size_MHz": 1.4, "highest_NQR_line_MHz": 0.413}, "O2": {"Vzz_1e21_V_per_m2": -2.1, "asymmetry": 0.92, "isotope": "17O", "quadrupole_coupling_size_MHz": 1.3, "highest_NQR_line_MHz": 0.348}, "O3": {"Vzz_1e21_V_per_m2": -1.08, "asymmetry": 0.46, "isotope": "17O", "quadrupole_coupling_size_MHz": 0.669, "highest_NQR_line_MHz": 0.193}, "O4": {"Vzz_1e21_V_per_m2": 2.78, "asymmetry": 0.39, "isotope": "17O", "quadrupole_coupling_size_MHz": 1.72, "highest_NQR_line_MHz": 0.502}, "O5": {"Vzz_1e21_V_per_m2": -1.69, "asymmetry": 0.21, "isotope": "17O", "quadrupole_coupling_size_MHz": 1.05, "highest_NQR_line_MHz": 0.311}}}, "structure": {"cell": {"a": 12.655, "c": 4.063}, "sites": [["Ba", "2a", 0, 0, 0], ["Ba", "4c", 0.168, 0.668, -0.0065], ["Hf", "2b", 0.5, 0, 0.4795], ["Nb", "8d", 0.0757, 0.2137, 0.5189], ["O", "2b", 0.5, 0, 0.9784], ["O", "4c", 0.2818, 0.7818, 0.4785], ["O", "8d", 0.0099, 0.6637, 0.4767], ["O", "8d", 0.0672, 0.8621, 0.479], ["O", "8d", 0.0804, 0.2058, 0.9762]], "relaxed_in": "r²SCAN", "starting_structure": "a calculated one from the Materials Project"}, "ground_state": {"method": "r²SCAN", "program": "dft", "energy_above_hull_meV_per_atom": 25, "magnetic_order": "none"}, "notes_on_the_results": {"notes": ["Among the atoms of Nb, Vzz lies along 8 different directions.", "By Löwdin's projections, Nb's d orbitals hold 3.03 electrons, and dxy + dx²−y² − (dxz + dyz)/2 − dz² is −0.04, with z along the axis of Vzz. These counts move charge from anions to cations, so they compare only between sites with like neighbours, and to about 0.03 electron. A positive imbalance makes Vzz more positive, but uneven p orbitals, which aren't counted, often outweigh it.", "Where the asymmetry is near 1, Vzz's sign and axis say little."]}, "run_times": {"this_property": ["r²SCAN single point with electric field gradients (46 atoms, 81 k-points): 29 s on 16 vCPUs (AMD EPYC).", "r²SCAN single point (46 atoms, 81 k-points): 59 s on 16 vCPUs (AMD EPYC).", "Together these used 23 vCPU-minutes."]}}